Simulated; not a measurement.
{"formula": "Sc4CoRh2Au", "space_group": "R-3m", "property": "magnetic ground state among collinear orders", "method": {"name": "r²SCAN", "program": "dft", "known_error": "On metals of V to Ni other than oxides and halides in our tests, it told rightly whether a magnet has a net moment or is an antiferromagnet in 82 of 96, made strong magnets' net moments 14% too large on average, and gave moments to 13 of 22 that have no magnetic order. Its competing phases and elements may have used any of our builds. Put on one zero, their energies agreed within 0.13 meV per atom in nine of ten, but about one magnetic run in fifty ended in another state."}, "notes": ["The moments are spins alone, and a site's is that within a sphere whose radius is about 0.4 of its atom's shortest bond.", "A label such as Sc1 counts that element's sites, in the structure's order.", "The values with spin–orbit coupling rest on a further run, with no atom moved and the spins started along c. All the others leave it out.", "r²SCAN puts the magnetic metals Cr, Fe and Co too low in energy beside many of their compounds, so one that has been made can seem unstable, most of all where that element is among its competing phases.", "Plain r²SCAN's moments in the antiferromagnetic metals that we tested were about right where the measured ones are large, but 1 to 2 μB too high where those are about 2 μB or less. Plain r²SCAN also gives moments, small or large, to many metals that have no magnetic order."], "caution": "Some of these results are doubtful; see the notes after them.", "structure": {"cell": {"a": 4.597, "c": 22.47}, "sites": [["Sc", "6c", 0, 0, 0.1211], ["Sc", "6c", 0, 0, 0.3715], ["Co", "3a", 0, 0, 0], ["Rh", "6c", 0, 0, 0.2503], ["Au", "3b", 0, 0, 0.5]], "relaxed_in": "r²SCAN", "starting_structure": "a calculated one from the Alexandria database"}, "values": {"magnetic_order": "antiferromagnetic", "kind_of_order_is_decided_in_this_method": false, "net_moment_μB_per_formula_unit": 0.0, "site_moments_μB": {"Sc1": [0.07, -0.07], "Sc2": [0.13, -0.13], "Co": [1.52, -1.52], "Rh": [0.2, -0.2]}, "with_spin_orbit": {"sizes_of_spin_moments_μB": {"Co": 1.52, "Rh": 0.21}}, "without_it_on_the_same_k_points": {"sizes_of_spin_moments_μB": {"Co": 1.52, "Rh": 0.2}}, "list_of_orders": [{"order": "the ground state's order (spins opposed in none of the Co–Co pairs at 4.60 Å and all at 7.95 Å)", "energy_meV_per_magnetic_atom": -6.4}, {"order": "parallel spins", "energy_meV_per_magnetic_atom": 0}, {"order": "spins opposed in 2/3 of the Co–Co pairs at 4.60 Å and 1/3 at 7.95 Å", "energy_meV_per_magnetic_atom": 0.2}, {"order": "spins opposed in 2/3 of the Co–Co pairs at 4.60 Å and half at 7.95 Å", "energy_meV_per_magnetic_atom": 8.2}]}, "ground_state": {"method": "r²SCAN", "program": "dft", "energy_above_hull_meV_per_atom": 56}, "notes_on_the_results": {"notes": ["By their coarse meshes of k-points, the list's energies can be several meV off.", "The magnetic order is undecided, since the lowest states are too close to rank with confidence. One of them has a net moment of 1.3 μB per formula unit, and the values are for another. Spins are parallel out to 4.60 Å, and opposed in all of the Co–Co pairs at 7.95 Å and in none at 7.96 Å. The spins form alternating (001) layers, 7.5 Å apart.", "This is the lowest state found from six collinear starts. The list's distances and energies, per Co, are from rougher runs with fewer k-points, on the structure relaxed from parallel spins. With the full k-points, and relaxed only where that promised a gain, this state lies 2.3 meV per Co below parallel spins. Relaxing this order promised next to no gain, so its structure is the one to which the parallel start relaxed. The list leaves out further states, from +28 up."]}}